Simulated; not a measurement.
{"formula": "CoGe(BO3)2", "space_group": "R-3", "property": "infrared spectrum", "method": {"name": "r²SCAN+U (U = 2.3 eV on Co), from the harmonic vibrations at Γ and the Born charges, with those charges from Berry phases, and with the electronic permittivity in HSE06", "program": "dft", "known_error": "In our tests of r²SCAN on 200 measured infrared and Raman lines of 41 crystals, half of the frequencies were within 1.6% and nine in ten within 7%, soft ones worst, but no intensity was compared with a measurement; none of those tests was on a magnet."}, "notes": ["In our tests HSE06's electronic permittivity was 5% below the measured one in MnO, and 7 to 25% below PBEsol+U's in four oxides.", "By symmetry, the optical modes are 4Ag + 4Eg, seen in Raman spectra alone; and 5Au + 5Eu, seen in infrared spectra alone.", "Only a few kinds of bond are examined in naming a mode's motion, so it may also stretch others.", "The lines are at their harmonic, transverse frequencies. Stability away from Γ wasn't calculated. Intensities are areas, averaged over directions and for a mole of the formula as it's written. A relative one has the largest as 100, and is null where symmetry forbids the line. Brackets give the direction of the field that is absorbed. Only the main shares of the kinetic energy are given.", "The remaining notes are on the crystal's structure and ground state.", "In our tests on oxides, the gap in r²SCAN with a U missed measured ones by 0.5 eV on average, and was about as often too wide as too narrow.", "r²SCAN+U can choose the wrong magnetic order, or give one to a crystal that really has none."], "caution": "The crystal's structure or ground state is in some doubt; see the notes after the results.", "structure": {"cell": {"a": 4.59, "c": 14.389}, "sites": [["Co", "3a", 0, 0, 0], ["Ge", "3b", 0, 0, 0.5], ["B", "6c", 0, 0, 0.2421], ["O", "18f", 0.0243, 0.3111, 0.2439]], "relaxed_in": "r²SCAN+U (U = 2.3 eV on Co)", "starting_structure": "a calculated one from the Alexandria database"}, "values": {"infrared_active_lines": 10, "strongest_line_cm-1": 1248, "its_intensity_km_per_mol": 5198, "total_intensity_km_per_mol": 8468, "highest_polar_longitudinal_frequency_cm-1": 1421, "lines": [{"frequency_cm-1": 212, "symmetry": "Au (∥ c)", "relative_intensity": 6, "raman_active": false, "kinetic_energy": "Co 67%, O 29%"}, {"frequency_cm-1": 223, "symmetry": "Eu (⊥ c)", "relative_intensity": 1, "raman_active": false, "kinetic_energy": "Co 68%, Ge 19%"}, {"frequency_cm-1": 285, "symmetry": "Eg", "relative_intensity": null, "raman_active": true, "kinetic_energy": "O 87%", "motion": "shifts BO₃ groups"}, {"frequency_cm-1": 296, "symmetry": "Eu (⊥ c)", "relative_intensity": 6, "raman_active": false, "kinetic_energy": "O 78%, Ge 17%", "motion": "turns BO₃ groups"}, {"frequency_cm-1": 344, "symmetry": "Au (∥ c)", "relative_intensity": 3, "raman_active": false, "kinetic_energy": "Ge 58%, O 30%"}, {"frequency_cm-1": 394, "symmetry": "Ag", "relative_intensity": null, "raman_active": true, "kinetic_energy": "O 82%, B 18%", "motion": "shifts BO₃ groups"}, {"frequency_cm-1": 402, "symmetry": "Eu (⊥ c)", "relative_intensity": 24, "raman_active": false, "kinetic_energy": "O 56%, Ge 33%", "motion": "stretches Ge–O"}, {"frequency_cm-1": 418, "symmetry": "Eg", "relative_intensity": null, "raman_active": true, "kinetic_energy": "O 96%", "motion": "turns BO₃ groups"}, {"frequency_cm-1": 448, "symmetry": "Au (∥ c)", "relative_intensity": 2, "raman_active": false, "kinetic_energy": "O 74%, B 15%", "motion": "turns BO₃ groups"}, {"frequency_cm-1": 499, "symmetry": "Ag", "relative_intensity": null, "raman_active": true, "kinetic_energy": "O 72%, B 28%", "motion": "turns BO₃ groups"}, {"frequency_cm-1": 668, "symmetry": "Eg", "relative_intensity": null, "raman_active": true, "kinetic_energy": "O 93%", "motion": "bends BO₃ groups"}, {"frequency_cm-1": 700, "symmetry": "Eu (⊥ c)", "relative_intensity": 6, "raman_active": false, "kinetic_energy": "O 90%", "motion": "bends BO₃ groups"}, {"frequency_cm-1": 704, "symmetry": "Au (∥ c)", "relative_intensity": 15, "raman_active": false, "kinetic_energy": "B 69%, O 30%", "motion": "bends BO₃ groups"}, {"frequency_cm-1": 741, "symmetry": "Ag", "relative_intensity": null, "raman_active": true, "kinetic_energy": "B 54%, O 46%", "motion": "bends BO₃ groups"}, {"frequency_cm-1": 955, "symmetry": "Ag", "relative_intensity": null, "raman_active": true, "kinetic_energy": "O 100%", "motion": "stretches B–O symmetrically"}, {"frequency_cm-1": 968, "symmetry": "Au (∥ c)", "relative_intensity": 0, "raman_active": false, "kinetic_energy": "O 100%", "motion": "stretches B–O symmetrically"}, {"frequency_cm-1": 1244, "symmetry": "Eg", "relative_intensity": null, "raman_active": true, "kinetic_energy": "B 76%, O 24%", "motion": "stretches B–O antisymmetrically"}, {"frequency_cm-1": 1248, "symmetry": "Eu (⊥ c)", "relative_intensity": 100, "raman_active": false, "kinetic_energy": "B 73%, O 27%", "motion": "stretches B–O antisymmetrically"}]}, "ground_state": {"method": "r²SCAN+U", "program": "dft", "energy_above_hull_meV_per_atom": 12, "magnetic_order": "ferromagnetic", "kind_of_order_is_decided_in_this_method": false}, "notes_on_the_results": {"notes": ["The Born charges, as means over directions and each element's atoms, are 2.38 for Co, 4.20 for Ge, 2.30 for B and −1.86 for O. A line's dipole needn't follow from the mean Born charges, since their principal values run from 1.04 to 2.93 for B and from −2.56 to −1.17 for O.", "The remaining notes are on the crystal's structure and ground state.", "The magnetic order is undecided, since the lowest states are too close to rank with confidence."]}, "run_times": {"this_property": ["r²SCAN+U finite-difference Γ-point phonons with their ground state (10 atoms, 100 k-points, spin-polarised): 57 s on 16 vCPUs (AMD EPYC).", "r²SCAN+U single point with Berry-phase polarisation, 11 runs (10 atoms, 5×5×5 k-mesh, spin-polarised): 7 to 26 s each on 4 vCPUs (AMD EPYC), summing to 4.0 min.", "HSE06 single point (10 atoms, 25 k-points, spin-polarised): 25 s on 16 vCPUs (AMD EPYC).", "HSE06 DFPT permittivity and Born charges with their ground state (10 atoms, 25 k-points, further k-points of its own for the field's response, spin-polarised): 46 s on 16 vCPUs (AMD EPYC).", "Together these used 50 vCPU-minutes."]}}